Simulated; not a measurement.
{"formula": "K3NaZn2F9", "space_group": "P-3m1", "property": "relaxed structure and formation energy", "method": {"name": "r²SCAN", "program": "dft", "known_error": "On oxides and halides in our tests, it missed measured formation enthalpies by 0.07 eV per atom and volumes by 1% on average. Its competing phases and elements may have used any of our builds. Put on one zero, their energies agreed within 0.13 meV per atom in nine of ten, but about one magnetic run in fifty ended in another state."}, "notes": ["A learned potential took the relaxation's first steps, and DFT finished it. No distortion of lower symmetry was looked for, except any that an order of spins or orbitals brings, so the crystal may be unstable against one.", "The hull is built from a list of measured and predicted phases of these elements, in the same method. Most of those were relaxed by a learned potential and then loosely by DFT, which in a few left the potential's cell as it was.", "The states at the Fermi level are averaged over about 0.1 eV.", "A label such as K1 counts that element's sites, in the structure's order.", "The formation energy is relative to bcc K, bcc Na, hcp Zn and F₂ molecules.", "Our list of phases has no other structure of this formula, so none was compared.", "Without a U, r²SCAN can turn an insulating oxide or halide with moments into a metal.", "r²SCAN can give a metal moments that are too large, or that the real one lacks, and can choose the wrong order."], "caution": "Some of these results are doubtful; see the notes after them.", "structure": {"cell": {"a": 5.758, "c": 7.127}, "sites": [["K", "1a", 0, 0, 0], ["K", "2d", "1/3", "2/3", 0.3465], ["Na", "1b", 0, 0, 0.5], ["Zn", "2d", "1/3", "2/3", 0.8393], ["F", "3e", 0.5, 0, 0], ["F", "6i", 0.1741, 0.8259, 0.6863]], "relaxed_in": "r²SCAN", "before_relaxation": {"source": "a calculated one from the Alexandria database", "space_group": "P-3m1", "cell": {"a": 5.89, "c": 7.285}, "sites": [["K", "1a", 0, 0, 0], ["K", "2d", "1/3", "2/3", 0.3462], ["Na", "1b", 0, 0, 0.5], ["Zn", "2d", "1/3", "2/3", 0.8388], ["F", "3e", 0.5, 0, 0], ["F", "6i", 0.1743, 0.8257, 0.6861]]}}, "values": {"formation_energy_eV_per_atom": -2.718, "energy_above_hull_meV_per_atom": 3, "cohesive_energy_eV_per_atom": 3.68, "band_gap_eV": 0.0, "states_at_fermi_level_per_eV_per_atom": 0.2, "unenhanced_sommerfeld_coefficient_mJ_per_K2_per_mol_of_atoms": 0.48, "density_g_per_cm3": 3.59, "volume_Å3_per_atom": 13.64, "magnetic_order": "ferromagnetic", "kind_of_order_is_decided_in_this_method": false, "net_moment_μB_per_formula_unit": 1.0, "dimensions_of_bonding": 3, "is_polar": false, "nearest_neighbours_Å": {"Zn–F": 1.93, "Na–F": 2.19, "K–F": 2.83}, "neighbours": {"K1": "12 F (6 at 2.83 and 6 at 2.88 Å) [KF₁₂ cuboctahedron]", "K2": "12 F (6 at 2.89, 3 at 2.90 and 3 at 2.98 Å) [KF₁₂ cuboctahedron]", "Na": "6 F at 2.19 Å [NaF₆ octahedron, angles 87 to 93°]", "Zn": "6 F (3 at 1.93 and 3 at 2.02 Å) [ZnF₆ octahedron]", "F1": "2 Zn at 2.02 Å (180° apart) and 4 K (2 at 2.88 and 2 at 2.98 Å)", "F2": "1 Zn at 1.93 Å, 1 Na at 2.19 Å and 4 K (1 at 2.83, 2 at 2.89 and 1 at 2.90 Å)"}, "shortest_distances_of_other_pairs_Å": {"K–Na": 3.5, "K–Zn": 3.51, "K–K": 3.98}, "lowest_mixture_of_other_formulas": [{"formula": "K4NaZn3F12", "space_group": "Im-3m", "share_of_atoms": 0.667, "formation_energy_eV_per_atom": -2.757, "structure_is_from": "Alexandria"}, {"formula": "K2NaZnF6", "space_group": "Fm-3m", "share_of_atoms": 0.333, "formation_energy_eV_per_atom": -2.65, "structure_is_from": "Alexandria"}], "energy_above_that_mixture_meV_per_atom": 3}, "notes_on_the_results": {"notes": ["Through its 6 F, Na shares corners with 6 Zn. Through its 6 F, Zn shares corners with 3 Na and 3 Zn (Zn–F–Zn 180°). That count leaves out K.", "The relaxed crystal is itself among the listed phases, one from Alexandria.", "The magnetic order is undecided, since the lowest states are too close to rank with confidence.", "The Zn ions lie on a symmetry axis and, by a rough count from the net moment, may have their d level partly filled, and no run started from a Jahn–Teller distortion that alternates from ion to ion. So r²SCAN could have missed a gap that needs such a distortion, or an order of the orbitals or charges.", "Its Fermi level lies about 0.2 eV below a gap of about 6.0 eV, with 1 hole between them for every 15 atoms."]}, "run_times": {"relaxation_and_ground_state": ["The learned potential PET-MAD, first guess at the structure, which DFT may not use (15 atoms): 13 s on 4 vCPUs (Intel Xeon).", "r²SCAN single point, 4 runs (15 atoms): from 11 s (144 k-points, light settings) to 42 s (144 k-points, spin-polarised, light settings) on 4 vCPUs (Intel Xeon), summing to 94 s.", "r²SCAN single point, 9 runs (spin-polarised): from 9 s (30 atoms, 72 k-points, light settings) to 20 s (15 atoms, 486 k-points) on 16 vCPUs, summing to 2.1 min.", "r²SCAN relaxation (15 atoms, 243 k-points, spin-polarised, 5 steps): 22 s on 16 vCPUs (Intel Xeon).", "r²SCAN single point with band energies, 2 runs (15 atoms, 486 k-points, spin-polarised): 16 s (bands at 6 k-points) and 29 s (bands at 131 k-points) on 16 vCPUs (Intel Xeon).", "Together these used 59 vCPU-minutes."]}}